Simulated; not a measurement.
{"formula": "Cs2Ca(TeO3)2", "space_group": "R-3m", "property": "band gap", "method": {"name": "HSE06, without phonons or spin–orbit coupling, but for the values that name the coupling", "program": "dft", "known_error": "In our tests on crystals other than halides to which it gave 4 to 6 eV, HSE06 missed 14 measured band gaps by 0.4 eV on average, nearly always too narrow, and 28 edges of absorption by as much, either way."}, "notes": ["HSE06's band edges were sought on its k-mesh, at points where the ground state's bands lie at or near their edges, and where its own levels pointed to a narrower gap. So a place that symmetry doesn't fix is usually taken from those bands, and is only rough.", "The change that spin–orbit coupling makes to the gap is from HSE06 made self-consistent with it.", "Coordinates of k are in the reciprocal axes of the conventional cell."], "values": {"band_gap_eV": 4.95, "gap_type": "indirect", "valence_top_at": "zone-boundary point k = (0, 0, 1.5)", "conduction_bottom_at": "near k = (0.29, 0.29, 0)", "least_direct_gap_eV": 5.06, "least_direct_gap_at": "near k = (0.29, 0.33, 0.67)", "band_gap_with_spin_orbit_eV": 4.93, "least_direct_gap_with_spin_orbit_eV": 5.06}, "structure": {"cell": {"a": 6.153, "c": 21.016}, "sites": [["Cs", "6c", 0, 0, 0.1907], ["Ca", "3a", 0, 0, 0], ["Te", "6c", 0, 0, 0.3669], ["O", "18h", 0.1581, 0.8419, 0.5951]], "relaxed_in": "r²SCAN", "starting_structure": "a calculated one, made by putting other elements into a structure from the Materials Project or the Crystallography Open Database and relaxing it with the learned potential PET-OMat"}, "ground_state": {"method": "r²SCAN", "program": "dft", "energy_above_hull_meV_per_atom": 7, "band_gap_eV": 4.15, "band_gap_with_spin_orbit_eV": 4.13, "magnetic_order": "none"}, "run_times": {"this_property": ["HSE06 single point with band energies, 2 runs (11 atoms, 25 k-points): 9 s (bands at 3 k-points) and 20 s (bands at 6 k-points) on 16 vCPUs.", "HSE06+SOC single point with band energies (11 atoms, 25 k-points, bands at 3 k-points): 3.5 min on 16 vCPUs (Intel Xeon).", "Together these used 64 vCPU-minutes."]}}